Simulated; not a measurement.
{"formula": "PuC10O2N2H10Cl4", "space_group": "P-1", "property": "band gap", "method": {"name": "HSE06, without phonons or spin–orbit coupling", "program": "dft", "known_error": "We have no test on such magnets, and in our tests on four magnetic dioxides of actinides HSE06 missed the measured gap by 0.3 eV on average."}, "notes": ["Spin–orbit coupling, which is left out, splits a partly filled f shell, and may change this gap markedly.", "Coordinates of k are in the reciprocal axes of the conventional cell.", "The remaining notes are on the crystal's structure and ground state.", "A partly filled 5f shell has several states in r²SCAN, and a calculation can end in one that is up to 0.1 eV per atom above the lowest, with another gap and another ranking of the magnetic orders.", "r²SCAN puts the filled 5f levels of plutonium too high and the empty ones too low, so the real gap may be much wider than r²SCAN's.", "r²SCAN+rVV10 can choose the wrong magnetic order, or give one to a crystal that really has none."], "caution": "The crystal's structure or ground state is in some doubt; see the notes after the results.", "values": {"band_gap_eV": 3.06, "gap_type": "direct", "valence_top_at": "zone-boundary point k = (0.5, 0, 0)", "conduction_bottom_at": "zone-boundary point k = (0.5, 0, 0)", "least_direct_gap_eV": 3.06, "band_gap_with_spin_orbit_eV": null}, "structure": {"cell": {"a": 5.352, "b": 8.594, "c": 8.769, "alpha": 71.17, "beta": 71.49, "gamma": 86.93}, "sites": [["N", "2i", 0.3716, 0.2855, 0.2548], ["H", "2i", 0.1349, 0.4707, 0.1729], ["H", "2i", 0.2118, 0.6314, 0.3435], ["H", "2i", 0.2938, 0.7549, 0.4769], ["H", "2i", 0.336, 0.2251, 0.1798], ["H", "2i", 0.3882, 0.895, 0.659], ["Pu", "1a", 0, 0, 0], ["C", "2i", 0.2565, 0.428, 0.2547], ["C", "2i", 0.3023, 0.5145, 0.3515], ["C", "2i", 0.4199, 0.6972, 0.5521], ["C", "2i", 0.4696, 0.4537, 0.4498], ["C", "2i", 0.4716, 0.7793, 0.651], ["O", "2i", 0.3227, 0.9452, 0.9244], ["Cl", "2i", 0.0228, 0.9299, 0.3146], ["Cl", "2i", 0.1538, 0.3075, 0.9467]], "relaxed_in": "r²SCAN+rVV10", "starting_structure": "a measured one from the Crystallography Open Database"}, "ground_state": {"method": "r²SCAN+rVV10", "program": "dft", "energy_above_hull_meV_per_atom": 239, "band_gap_eV": 1.55, "band_gap_with_spin_orbit_eV": 1.44, "magnetic_order": "ferromagnetic", "kind_of_order_is_decided_in_this_method": false}, "notes_on_the_results": {"notes": ["Both edges belong to the majority spin.", "HSE06 with spin–orbit coupling isn't set up here for magnets. The change that the coupling makes in r²SCAN+rVV10 would leave a gap of 2.94 eV, but what it does to this partly filled shell there needn't hold in HSE06.", "The remaining notes are on the crystal's structure and ground state.", "The ground state's moments on plutonium are the spins alone, without the orbital moments that spin–orbit coupling brings. The real moments on plutonium, and their order, may be quite different, or they may vanish.", "The magnetic order is undecided, since the lowest states are too close to rank with confidence."]}, "run_times": {"this_property": ["HSE06 single point with band energies, 2 runs (29 atoms, 24 k-points, bands at 4 k-points, spin-polarised): 9.8 to 15 min each on 16 vCPUs (AMD EPYC).", "PBEsol+U single point, 2 runs (29 atoms, 12 k-points, spin-polarised): 16 to 33 s each on 4 vCPUs (AMD EPYC).", "PBEsol+U single point (29 atoms, 12 k-points, spin-polarised): 20 s on 16 vCPUs (AMD EPYC).", "PBEsol+U search for the lowest filling of the orbitals (29 atoms, 12 k-points, spin-polarised, light settings): 3.4 min on 4 vCPUs (AMD EPYC).", "Together these used 6.9 vCPU-hours."]}}